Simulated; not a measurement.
{"step": "SiBr3N(CH3)2* → SiBr2N(CH3)2* + Br*", "face": "tetragonal WSi₂(112)", "about": "Part of a network of reactions for the thermal atomic layer deposition of WSi2 on itself. The slab was cut from the crystal at rev-vdW-DF2's lattice (a = 3.226, c = 7.858 Å), and is 8.4 Å thick, with its lowest 57% of atoms held and Si outermost. In rev-vdW-DF2 it had the lowest surface energy of 19 endings of 9 low-index faces that aren't polar, each in its smallest cell, at chemical potentials midway between those of the film's equilibria with its two neighbouring solids. In rev-vdW-DF2's tests of this slab with Cl, CO and an adatom, a finer k-mesh than the energies' moved an energy of adsorption by up to 0.005 eV (0.3%), a wider cell (where the site was the same) by 0.04 eV (2.4%), and more held layers by 0.09 eV (5.5%), where the percentages are of those energies' mean size. Its outer atoms shift off their symmetric places, in patterns that lie within 0.02 eV a cell of one another. The film is taken to be this form of the crystal, though it may grow in another, or be amorphous.", "method": "Plane-wave PAW DFT in our DFT code. rev-vdW-DF2 made the structures and vibrations, from starts that learned potentials proposed, and r²SCAN+rVV10, optB88-vdW and RPBE are single points on those structures. optB88-vdW is close kin to rev-vdW-DF2, so their agreement shows little, and RPBE has no dispersion, so it binds large fragments too weakly. A star marks what is adsorbed. Each fragment is alone in its cell on a clean face, where a film that grows is crowded and rough. Energies are electronic, with no zero-point energy unless they say so. The slab is W24Si60, with its lowest 48 atoms held, in a cell of 1.24 nm² by 27.5 Å, with a dipole correction. Its k-mesh is 2×2 shifted for structures and 3×3 for energies, which are extrapolated from a Gaussian smearing of 0.2 eV. Each energy had a search for lower electronic states. rev-vdW-DF2's also tested for a magnet, and the other methods have spin only where it found one. Wavenumbers are with the slab held still, so by the reduced mass the stretch of a bond to one of its atoms is too low, by up to about half where that atom is much the lighter. Reactants and products are each at their lowest found, and apart, from runs that aren't among those timed here. For a metal complex that any cycle doses, a whole silane, H2, O2, O3 and N2O, that is only among the forms in which it lands from the gas. Free molecules and solids were relaxed in rev-vdW-DF2 too, in cells and meshes of their own, and each method has one cutoff for them and the slab. Atoms count as bonded within 1.22 times the sum of their covalent radii plus 0.1 Å, and hollows of different stacking aren't told apart.", "search": "The learned potential PET-MAD began 18 scans and 40 guesses with the bonds half made, and refined the lowest, which it also tried at 24 other places. Another learned potential climbed from 32 copies of the lowest tops. DFT tried 4 of the lowest paths, and a lower one may exist. Moves between sites and conformers are taken to be faster than the step. One calculator jumped between all these structures, which is the likely cause of any warning on its trajectory's energy.", "known_errors": ["Against 15 barriers of small molecules on Ru, Rh, Ir and NiAl, derived from measurements (three are those of functionals that match molecular beams, one of them RPBE), the mean absolute error was 0.41 eV (46% of the mean size) in rev-vdW-DF2, 0.50 (55%) in r²SCAN+rVV10, 0.35 (39%) in optB88-vdW and 0.16 (18%) in RPBE. On average rev-vdW-DF2 put the 7 from the gas 0.56 eV (77%) too low, the 5 splittings on the surface 0.29 eV (31%) too low and the 3 recombinations 0.28 eV (22%) too high. In rev-vdW-DF2, 29 differences between them of over 0.2 eV (0.87 on average) were 58% off, and 86% had the right sign. So rev-vdW-DF2 missed our pass mark (0.2 eV and 25%, with differences under 50% off and 85% right in sign). RPBE met it. Trends between faces are barely tested. No measured case had a halogen, a precursor or a large ligand, or was on Mo or a silicide.", "A random 162 steps were searched again on PET-MAD alone, about three times as hard and from another seed. In rev-vdW-DF2 its top was over 0.1 eV lower (about 14% of a typical barrier) in 24, and that much higher in 11. Only 10 of the lower ones were converged saddles that lead to the products, and those were at most 0.5 eV lower.", "As a test of the program alone, VASP made r²SCAN+rVV10 single points on the same structures for 1099 steps of smaller fragments without spin. Its barriers differed from our DFT code's by a mean 0.004 eV (0.6% of their mean size), and by at most 0.03."], "outcome": "The top is a saddle that was converged on DFT's forces, with a negative curvature along its mode. DFT relaxations from its two sides gave the structures before and after it. Those could stop at 0.05 eV/Å, so either may be a shelf and no true minimum.", "top_above_the_reactants_eV": {"rev-vdW-DF2": 0.54, "r²SCAN+rVV10": 0.64, "optB88-vdW": 0.58, "RPBE": 0.65, "range": "0.11 eV, 18% of their mean size (0.10 eV without RPBE)"}, "top_above_the_free_molecule_eV": {"rev-vdW-DF2": -0.5, "r²SCAN+rVV10": -0.49, "optB88-vdW": -0.54, "RPBE": 1.05, "range": "1.59 eV, 247% of their mean size (0.05 eV without RPBE)", "signs": "differ, but only by RPBE's"}, "reaction_energy_eV": {"rev-vdW-DF2": -1.65, "r²SCAN+rVV10": -1.77, "optB88-vdW": -1.56, "RPBE": -1.5, "range": "0.27 eV, 17% of their mean size (0.21 eV without RPBE)", "signs": "agree"}, "rates": {"about": "By transition-state theory, at kT/h over the highest in free energy of the top and the two sides, with no tunnelling, diffusion or count of equivalent paths. Where two fragments meet, a constant is per site, and is to be multiplied by both coverages. The adsorbate's atoms vibrate harmonically on a rigid slab, with imaginary modes and those under 50 cm⁻¹ raised to that, which understates the entropy of what is loosely bound.", "°C": [200, 300, 400], "forward": {"rev-vdW-DF2_zero_point_change_to_the_top_eV": -0.03, "rev-vdW-DF2_prefactor_over_the_top_at_300_°C_per_s": "5.8e+12", "log10_rate_constant_per_s": {"rev-vdW-DF2": [7.3, 8.3, 9.0], "r²SCAN+rVV10": [6.3, 7.4, 8.2], "optB88-vdW": [6.8, 7.9, 8.7], "RPBE": [6.2, 7.3, 8.2], "range": [1.1, 1.0, 0.8], "range_without_RPBE": [1.0, 0.9, 0.8]}}, "backward": {"rev-vdW-DF2_zero_point_change_to_the_top_eV": -0.03, "rev-vdW-DF2_prefactor_over_the_top_at_300_°C_per_s": "7.4e+12", "log10_rate_constant_per_s": {"rev-vdW-DF2": [-10.2, -6.2, -3.3], "r²SCAN+rVV10": [-12.6, -8.1, -4.9], "optB88-vdW": [-9.7, -5.7, -2.9], "RPBE": [-9.8, -5.8, -3.0], "range": [2.9, 2.4, 2.0], "range_without_RPBE": [2.9, 2.4, 2.0]}}, "from_the_gas": {"about": "Of an ideal gas that is trapped at every collision, and then either leaves or takes this step, on 15 sites a nm².", "collisions_per_site_and_s_at_10_Pa": [4600.0, 4200.0, 3800.0], "log10_chance_per_collision": {"rev-vdW-DF2": [-1.4, -2.1, -2.6], "r²SCAN+rVV10": [-1.5, -2.2, -2.7], "optB88-vdW": [-1.0, -1.8, -2.3], "RPBE": [-17.9, -15.8, -14.3], "range": [16.9, 14.0, 12.0], "range_without_RPBE": [0.5, 0.4, 0.4]}}}, "in_rev-vdW-DF2": {"apart": {"SiBr3N(CH3)2*": "N to 1 Si", "Br*": "Br to 1 Si", "SiBr2N(CH3)2*": "N to 1 Si; Si to 1 Si and 1 W"}, "along_the_path": {"before": {"eV_against_the_top_on_the_structures_mesh": -0.44, "parting_Si10–Br11_Å": 2.21, "bonded": "no bond to the slab"}, "top": {"eV_against_the_top_on_the_structures_mesh": 0.0, "parting_Si10–Br11_Å": 2.38, "bonded": "N to 1 Si; Br to 1 Si"}, "after": {"eV_against_the_top_on_the_structures_mesh": -1.68, "parting_Si10–Br11_Å": 3.62, "bonded": "N to 1 Si; Si to 1 Si and 1 W; Br to 1 Si"}}, "at_the_top": {"bonds_to_the_slab_Å": {"N5–Si(s)": [2.02], "Br11–Si(s)": [2.85]}, "own_bonds_Å": {"C1–N5": 1.5, "N5–C6": 1.5, "N5–Si10": 1.9, "Si10–Br11": 2.38, "Si10–Br12": 2.24, "Si10–Br13": 2.29}, "bader_charge_e": -0.36, "bader_charges_e": {"C1": 0.24, "N5": -1.48, "C6": 0.25, "Si10": 2.14, "Br11": -0.51, "Br12": -0.62, "Br13": -0.62}, "work_function_eV": {"clean": 4.63, "with_it": 4.24}, "largest_move_of_a_slab_atom_Å": 0.15, "wavenumbers_cm-1": "92i 26 34 46 54 65 76 84 113 115 174 208 226 248 265 306 318 363 431 478 532 825 969 1064 1080 1137 1189 1376 1399 1411 1426 1432 1447 2931 2936 3012 3014 3017 3046", "structure_Å": "C1 0.00 0.00 2.40; H2 -0.25 -1.03 2.11; H3 0.19 0.03 3.49; H4 0.89 0.32 1.85; N5 -1.16 0.89 2.06; C6 -2.40 0.34 2.69; H7 -2.25 0.17 3.76; H8 -2.64 -0.61 2.18; H9 -3.24 1.04 2.53; Si10 -0.72 2.63 2.66; Br11 1.42 3.66 2.69; Br12 -2.48 4.00 2.38; Br13 -0.74 2.26 4.92; Si(s) -1.31 1.02 0.05; Si(s) 1.85 4.24 -0.06"}}, "notes": ["SiBr3N(CH3)2* is taken as it lands from the gas, with no full bond from its Si to the slab. A form with one may be much lower, and may be the one in which it lands on another face.", "In RPBE the reactant lies above the free molecule at this structure, so that method's rates here mean little."], "run_times": ["a search for a fragment's poses with the learned potential PET-MAD (97 atoms): 896 s on 16 vCPUs (AMD EPYC).", "a search for a step's saddles with the learned potential PET-MAD (97 atoms): 1,610 s on 16 vCPUs (AMD EPYC).", "rev-vdW-DF2 search for a saddle and its ends in our DFT code, with the learned potential PET-MAD choosing the steps, 2 runs (97 atoms): 686 to 1,119 s each on 16 vCPUs (AMD EPYC).", "rev-vdW-DF2 relaxation of a slab in our DFT code (84 atoms): 26 s on 16 vCPUs (AMD EPYC).", "rev-vdW-DF2 single point on a slab in our DFT code, with a search for lower electronic states, 3 runs (84 to 97 atoms): 15 to 364 s each on 16 vCPUs (AMD EPYC, Intel Xeon).", "r²SCAN+rVV10 single point on a slab in our DFT code, with a search for lower electronic states, 2 runs (84 to 97 atoms): 90 to 132 s each on 16 vCPUs (AMD EPYC).", "optB88-vdW single point on a slab in our DFT code, with a search for lower electronic states, 2 runs (84 to 97 atoms): 30 to 41 s each on 16 vCPUs (AMD EPYC).", "RPBE single point on a slab in our DFT code, with a search for lower electronic states, 2 runs (84 to 97 atoms): 31 to 39 s each on 16 vCPUs (AMD EPYC, Intel Xeon).", "searches for saddles and their ends with a learned potential, and not DFT (97 atoms): 12 s on one shared H100.", "rev-vdW-DF2 force constants of an adsorbate by finite differences in our DFT code, 3 runs (97 atoms): 277 to 943 s each on 16 vCPUs (AMD EPYC, Intel Xeon)."]}